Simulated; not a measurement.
{"material": "amorphous Al₇₆Hf₁₈La₆ oxide", "family": "amorphous high-κ oxides", "design": {"base": "Al", "second": "Hf", "second_percent": 18, "third": "La", "third_percent": 6, "fourth": null, "fourth_percent": 0, "nitrogen": 0}, "nominal_atomic_percent": {"Al": 29.34, "Hf": 6.95, "La": 2.32, "O": 61.39}, "method": "One cell of this glass, which learned potentials quenched from the melt and DFT then relaxed. One cell's values scatter about the glass's. Springs kept the hot anions from pairing. So fast a quench leaves more disorder than a real glass has, and the composition may really crystallise or unmix. VASP then calculated the cells in r²SCAN+rVV10 at one k-point, without spin. A cell counts as relaxed if no force is over 0.15 eV/Å. A learned potential proposes how the ions follow a strain or a field, and directions in which it slides are pinned. That can leave one cell's modulus a fifth too high. The moduli are Voigt's averages, an upper bound. Neighbours are counted within 1.32 times the cation's usual distance to its three nearest anions, and their means are over the cations. The mean bond length averages each kind of bond's median. The formation energy is from the elements' crystals and molecules, whose runs had their own cutoff and k-meshes, with no correction. The electrons' responses are plain r²SCAN's. The spectrum is of independent electrons on a finer mesh, with the empty bands raised by HSE06's shift. Tauc's line is fitted where α is 30,000 to 200,000 per cm, and no gap is given where it ends well below the cells' lowest transitions. The index is at 633 nm, from ε∞ in a finite field, with that spectrum's dispersion.", "check_against_measurements": {"summary": "Against measurements on dense films and bulk glasses of oxides and oxynitrides, this method's mean error, and its root-mean-square error in a change, were: density 1% low and 5% (45 cases); Young's modulus 18% low and 21% (29 cases); index 1% high and 3% (34 cases); dielectric constant κ 3% low and 37% (76 cases); Tauc gap 13% low and 23% (31 cases, and 1 with no value). Over amorphous materials of all sorts, they were 1% high and 2% for 50 bond lengths, and 1% high and 13% for 53 coordination numbers. No formation energy or thermal conductivity was compared.", "properties": {"density": {"bar": "met", "least_change_taken_as_resolved": "12%"}, "Young's modulus": {"bar": "missed, with an error in a change of 21% (23% among films), against a bar of 11% and 64% for predicting no change", "least_change_taken_as_resolved": "26%"}, "refractive index": {"bar": "missed, with an error in a change of 4.1% among films, against a bar of 3.5% and 19% for predicting no change", "least_change_taken_as_resolved": "7%"}, "dielectric constant κ": {"bar": "missed, with an error in a change of 37% (45% among films), against a bar of 15% and 90% for predicting no change", "least_change_taken_as_resolved": "57%"}, "Tauc gap": {"bar": "missed, with an error in a change of 23%, against a bar of 9% and 39% for predicting no change", "least_change_taken_as_resolved": "26%"}, "mean bond length": {"bar": "missed, with an error in a change of 2.7% among films, against a bar of 2% and 22% for predicting no change", "least_change_taken_as_resolved": "4%"}, "mean coordination number": {"bar": "missed, with an error in a change of 13% (15% among films), against a bar of 10% and 69% for predicting no change", "least_change_taken_as_resolved": "17%"}}}, "atoms_in_the_cell": {"Al": 30, "Hf": 7, "La": 2, "O": 62}, "density_g_per_cm3": 4.918, "youngs_modulus_gpa": 154.421, "mean_coordination": 5.256, "mean_bond_length_angstrom": 1.938, "formation_energy_ev_per_atom": -3.369, "static_dielectric_constant": 12.11, "refractive_index": 1.801, "tauc_gap_ev": 5.991, "bulk_modulus_gpa": 127.109, "shear_modulus_gpa": 59.506, "electronic_dielectric_constant": 3.183, "hse06_gap_between_levels_at_gamma_ev": 5.804, "failures": [], "structure_from_the_learned_potential": {"cubic_cell_side_angstrom": 10.391, "positions_angstrom": {"Al": [[4.449, 1.085, 8.508], [5.938, 6.115, 6.449], [6.529, 4.795, 9.663], [1.799, 7.423, 5.017], [2.804, 6.279, 2.834], [7.671, 6.92, 3.487], [9.417, 8.972, 1.09], [1.322, 9.138, 3.038], [7.327, 7.52, 0.166], [7.771, 4.007, 7.362], [5.342, 10.094, 0.608], [7.582, 3.865, 2.695], [6.876, 9.819, 2.687], [7.61, 1.464, 9.281], [10.356, 3.807, 3.015], [10.265, 0.544, 9.293], [9.941, 6.428, 2.165], [1.775, 4.69, 5.33], [4.067, 3.483, 6.295], [4.426, 5.676, 0.656], [9.857, 2.563, 5.729], [3.932, 9.197, 6.371], [4.959, 8.212, 8.802], [9.287, 6.539, 5.808], [5.286, 4.686, 3.76], [8.202, 8.886, 8.083], [8.857, 0.95, 3.553], [1.541, 4.956, 0.822], [2.618, 6.485, 7.57], [6.488, 8.536, 5.492]], "Hf": [[0.88, 10.358, 6.241], [6.723, 1.011, 6.065], [5.352, 2.51, 1.134], [9.177, 3.83, 0.135], [9.77, 6.265, 8.697], [1.72, 3.184, 8.388], [2.049, 1.72, 0.97]], "La": [[2.004, 8.484, 10.034], [3.887, 1.261, 4.018]], "O": [[5.259, 2.275, 5.728], [2.611, 7.984, 3.347], [0.725, 6.231, 5.856], [5.064, 4.889, 5.512], [2.591, 4.735, 7.055], [7.551, 9.522, 6.488], [8.989, 5.16, 6.942], [0.282, 3.796, 4.756], [6.526, 1.109, 0.228], [2.665, 7.924, 6.47], [8.63, 0.152, 8.582], [6.897, 5.342, 3.432], [2.759, 0.096, 5.8], [3.488, 2.569, 2.009], [10.367, 4.174, 8.845], [8.345, 7.285, 1.76], [5.871, 3.124, 3.076], [1.297, 6.793, 8.662], [8.753, 10.074, 2.357], [8.856, 2.668, 3.236], [6.718, 8.192, 8.861], [1.456, 1.488, 9.429], [6.75, 9.035, 1.025], [6.181, 1.2, 8.067], [5.25, 9.941, 5.4], [9.25, 1.878, 10.12], [7.225, 3.632, 0.97], [9.11, 4.767, 2.181], [4.956, 4.101, 10.305], [9.013, 8.124, 9.852], [9.355, 6.68, 3.989], [0.607, 3.114, 1.491], [0.729, 9.786, 8.091], [2.888, 3.266, 4.984], [2.349, 3.805, 10.186], [4.359, 5.458, 2.487], [5.963, 6.339, 0.199], [5.294, 0.329, 2.279], [0.287, 10.037, 0.361], [2.761, 5.927, 4.568], [0.737, 8.922, 4.732], [4.066, 1.108, 10.29], [1.925, 0.304, 2.467], [4.176, 9.737, 8.046], [7.59, 3.282, 8.956], [6.329, 5.033, 7.777], [3.929, 6.797, 8.683], [4.322, 8.798, 0.004], [9.249, 7.66, 7.274], [3.615, 2.471, 7.772], [2.765, 6.31, 0.903], [7.341, 6.822, 5.561], [8.143, 2.643, 6.263], [0.398, 8.084, 1.92], [9.956, 0.966, 4.919], [8.149, 5.591, 9.75], [0.615, 2.043, 6.956], [0.052, 5.785, 0.395], [6.703, 8.382, 3.722], [5.221, 7.734, 6.546], [7.234, 0.641, 4.096], [1.169, 5.335, 2.615]]}}, "structure_relaxed_by_dft": {"cubic_cell_side_angstrom": 10.397, "positions_angstrom": {"Al": [[4.455, 1.09, 8.517], [5.941, 6.122, 6.46], [6.531, 4.794, 9.665], [1.795, 7.424, 5.018], [2.802, 6.287, 2.827], [7.673, 6.926, 3.489], [9.426, 8.97, 1.087], [1.306, 9.142, 3.041], [7.331, 7.522, 0.171], [7.782, 4.008, 7.374], [5.36, 10.097, 0.603], [7.578, 3.871, 2.703], [6.886, 9.826, 2.688], [7.624, 1.466, 9.276], [10.356, 3.81, 3.02], [10.281, 0.551, 9.299], [9.944, 6.428, 2.163], [1.775, 4.69, 5.335], [4.076, 3.479, 6.307], [4.43, 5.677, 0.654], [9.863, 2.56, 5.736], [3.927, 9.209, 6.374], [4.973, 8.209, 8.787], [9.292, 6.548, 5.809], [5.278, 4.688, 3.765], [8.214, 8.891, 8.086], [8.865, 0.952, 3.551], [1.544, 4.982, 0.807], [2.61, 6.486, 7.578], [6.493, 8.544, 5.496]], "Hf": [[0.87, 10.358, 6.247], [6.732, 1.013, 6.07], [5.361, 2.503, 1.137], [9.182, 3.833, 0.145], [9.776, 6.265, 8.702], [1.718, 3.188, 8.398], [2.039, 1.727, 0.98]], "La": [[2.032, 8.531, 9.998], [3.887, 1.265, 4.017]], "O": [[5.263, 2.274, 5.729], [2.6, 7.99, 3.348], [0.724, 6.232, 5.87], [5.066, 4.894, 5.521], [2.58, 4.736, 7.066], [7.56, 9.528, 6.491], [8.992, 5.162, 6.939], [0.289, 3.79, 4.76], [6.534, 1.109, 0.211], [2.673, 7.921, 6.47], [8.648, 0.154, 8.577], [6.89, 5.35, 3.433], [2.749, 0.093, 5.803], [3.491, 2.568, 2.009], [10.374, 4.181, 8.84], [8.348, 7.285, 1.761], [5.869, 3.13, 3.079], [1.298, 6.808, 8.679], [8.761, 10.082, 2.352], [8.85, 2.676, 3.255], [6.73, 8.198, 8.867], [1.467, 1.489, 9.436], [6.763, 9.042, 1.029], [6.188, 1.198, 8.067], [5.253, 9.948, 5.408], [9.265, 1.881, 10.112], [7.231, 3.62, 0.977], [9.109, 4.769, 2.186], [4.962, 4.1, 10.312], [9.016, 8.126, 9.856], [9.359, 6.678, 3.992], [0.585, 3.095, 1.503], [0.75, 9.797, 8.103], [2.893, 3.27, 4.996], [2.339, 3.805, 10.203], [4.356, 5.458, 2.484], [5.971, 6.338, 0.203], [5.313, 0.34, 2.274], [0.295, 10.04, 0.362], [2.753, 5.927, 4.56], [0.725, 8.919, 4.739], [4.065, 1.103, 10.301], [1.908, 0.316, 2.492], [4.171, 9.746, 8.052], [7.592, 3.284, 8.965], [6.34, 5.041, 7.785], [3.927, 6.802, 8.684], [4.342, 8.803, 10.389], [9.258, 7.667, 7.275], [3.624, 2.48, 7.785], [2.77, 6.327, 0.898], [7.344, 6.831, 5.565], [8.154, 2.636, 6.283], [0.393, 8.079, 1.92], [9.963, 0.968, 4.92], [8.153, 5.588, 9.758], [0.612, 2.035, 6.969], [0.036, 5.777, 0.391], [6.711, 8.391, 3.726], [5.23, 7.748, 6.564], [7.243, 0.637, 4.097], [1.167, 5.338, 2.602]]}}, "run_times": ["melt and quench on the learned potential PET-MAD-S 1.6 (with VASP's single points, to correct its pressure), 6 runs (101 atoms): 6,147 to 8,657 s each on 4 vCPUs (AMD EPYC).", "r²SCAN+rVV10 relaxation in VASP, 6 runs (101 atoms): 241 to 598 s each on 16 vCPUs (AMD EPYC).", "r²SCAN response to a field in VASP, 4 runs (101 atoms): 1,224 to 1,772 s each on 16 vCPUs (AMD EPYC).", "r²SCAN+rVV10 force constants in VASP, 4 runs (101 atoms): 571 to 893 s each on 16 vCPUs (AMD EPYC).", "r²SCAN+rVV10 elastic constants in VASP, 6 runs (101 atoms): 935 to 1,313 s each on 16 vCPUs (AMD EPYC).", "HSE06 levels in VASP, 4 runs (101 atoms): 147 to 249 s each on 16 vCPUs (AMD EPYC, Intel Xeon).", "r²SCAN optical spectrum in VASP, 4 runs (101 atoms): 574 to 758 s each on 16 vCPUs (AMD EPYC)."]}